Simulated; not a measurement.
{"formula": "TaMoB2", "space_group": "Amm2", "property": "orbital make-up of the electronic states", "method": {"name": "r²SCAN, with Löwdin's projections of the states", "program": "our DFT code", "known_error": "In our tests on 61 crystals, our DFT code and VASP agreed within 0.05 eV on a centre and 1 point on a share nine times in ten, but another choice of orbitals often changes a share by 10 to 60% of itself, and typically moves a centre by 0.1 eV, or by 0.3 for an early metal's d and 0.7 for a metal's p."}, "notes": ["Our DFT code projects the states on free atoms' orbitals, made orthogonal by Löwdin's method, and our own script averages over energy, so counts and shares are approximate.", "A shell's centre is the mean energy of the middle 80% of its filled states, over all its element's atoms, and its marks are the means around their 10% and 90% points. Its count includes its share of the bonds, so a formally empty shell has one too.", "Energies are from the Fermi level, and states are counted down to −17 eV. A shell may have gaps between its marks, so its centre is a mean and needn't be a level. Weight in a distant band can pull a mark far out, and the centre too.", "Densities of states are of both spins, and are converged to about 5%, except beside narrow peaks and in dips. Those at the Fermi level are averaged over about 0.1 eV, so beside a steep edge they take in its tail.", "The rest of the states lies in shells that aren't named, such as most elements' outer s, or in no orbital, as between the atoms. Most metals' empty p shells aren't projected on, so their neighbours' counts and shares take in part of that weight.", "These states are calculated without spin–orbit coupling, which would split Ta 5d."], "structure": {"cell": {"a": 3.117, "b": 3.225, "c": 8.557}, "sites": [["Ta", "2a", 0, 0, 0], ["Mo", "2b", 0.5, 0, 0.2908], ["B", "2a", 0, 0, 0.7064], ["B", "2b", 0.5, 0, 0.587]], "relaxed_in": "r²SCAN", "starting_structure": "a calculated one from the Materials Project"}, "values": {"filled_shells": {"Ta 5d": {"electrons_per_atom": 3.9, "centre_eV": -3.91, "lower_mark_eV": -8.2, "upper_mark_eV": -1.1}, "Mo 4d": {"electrons_per_atom": 5.2, "centre_eV": -3.68, "lower_mark_eV": -7.5, "upper_mark_eV": -1.0}, "B 2p": {"electrons_per_atom": 2.5, "centre_eV": -5.3, "lower_mark_eV": -9.5, "upper_mark_eV": -2.7}}, "states_at_the_fermi_level_per_eV_per_atom": 0.37, "mean_states_per_eV_per_atom_in_ranges_from_the_fermi_level": {"−1.5 to 0 eV": 0.23, "−0.3 to 0 eV": 0.32, "0 to 0.3 eV": 0.37, "0 to 1.5 eV": 0.42}, "shares_at_the_fermi_level_percent": {"Mo 4d": 47, "Ta 5d": 37, "B 2p": 13, "the rest": 3}, "states_at_the_fermi_level_per_eV_per_atom_of_its_element": {"Ta 5d": 0.54, "Mo 4d": 0.69, "B 2p": 0.097}}, "ground_state": {"method": "r²SCAN", "program": "our DFT code", "energy_above_hull_meV_per_atom": 0, "magnetic_order": "none"}, "notes_on_the_results": {"notes": ["Within 1.5 eV of the Fermi level the density of states, per eV and atom and averaged over about 0.1 eV, is highest (0.66) at the upper end of that range. Within 1.5 eV of the Fermi level it is lowest (0.14) at −1.15 eV."]}, "run_times": {"this_property": ["Our DFT code, r²SCAN single point with density of states (4 atoms, 1,584 k-points, 10,164-point k-mesh for the density of states): 16 s on 16 vCPUs (AMD EPYC)."]}}